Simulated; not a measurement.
{"formula": "RbNaNpCl5", "space_group": "C2/c", "property": "electric field gradients and quadrupole couplings", "method": {"name": "r²SCAN+U (U = 1 eV on Np)", "program": "dft", "known_error": "In our tests on 74 crystals, none a known magnet or with a U, 83 quadrupole couplings lay typically 10% from the measured ones, but small ones can be far off, and in four salts with nearly degenerate d orbitals Fe's Mössbauer splittings were mostly 1.6 to 3 times too large."}, "notes": ["The gradients are for atoms at rest. Vzz is the tensor's principal value of largest size. A coupling is the size of eQVzz/h, for the isotope's tabulated quadrupole moment Q (Stone, IAEA, INDC(NDS)-0833, 2021). A site's number counts its element's sites in the structure's order.", "Spin–orbit coupling is left out, which can move the gradients at and beside Np. In our tests it moved some heavy elements' by next to nothing, and Bi's in Bi₂Se₃ by over half.", "The gradients are those of the magnetic state, whose order, uneven filling of the orbitals or slight distortion can give a site a gradient or an asymmetry that the structure's symmetry forbids. Where it makes a site's atoms differ, the largest is given. An NQR line leaves out the hyperfine field of that order, which would split it.", "The remaining notes are on the crystal's structure and ground state.", "The ground state's moments on neptunium are the spins alone, without the orbital moments that spin–orbit coupling brings. The real moments on neptunium, and their order, may be quite different, or they may vanish.", "With spin–orbit coupling a gap in r²SCAN+U is usually too narrow, so it needn't be nearer the real one than the gap without.", "r²SCAN+U can choose the wrong magnetic order, or give one to a crystal that really has none."], "caution": "Some of these results are doubtful; see the notes after them.", "structure": {"cell": {"a": 8.976, "b": 12.877, "c": 10.189, "beta": 111}, "sites": [["Rb", "4e", 0, 0.3467, 0.25], ["Na", "4e", 0, 0.6812, 0.25], ["Np", "4a", 0, 0, 0], ["Cl", "4e", 0, 0.0865, 0.25], ["Cl", "8f", 0.1128, 0.193, 0.6023], ["Cl", "8f", 0.1875, 0.4467, 0.9468]], "relaxed_in": "r²SCAN+U (U = 1 eV on Np)", "starting_structure": "a calculated one from the Alexandria database"}, "values": {"sites": {"Rb": {"Vzz_1e21_V_per_m2": 4.09, "asymmetry": 0.63, "isotope": "87Rb", "quadrupole_coupling_size_MHz": 13.2, "highest_NQR_line_MHz": 7.01}, "Na": {"Vzz_1e21_V_per_m2": 0.58, "asymmetry": 0.04, "isotope": "23Na", "quadrupole_coupling_size_MHz": 1.46, "highest_NQR_line_MHz": 0.728}, "Np": {"Vzz_1e21_V_per_m2": null}, "Cl1": {"Vzz_1e21_V_per_m2": 4.66, "asymmetry": 0.68, "Vzz_axis": "along c", "isotope": "35Cl", "quadrupole_coupling_size_MHz": 9.2, "highest_NQR_line_MHz": 4.94}, "Cl2": {"Vzz_1e21_V_per_m2": 3.26, "asymmetry": 0.14, "Vzz_axis": "towards a neighbouring Np", "isotope": "35Cl", "quadrupole_coupling_size_MHz": 6.43, "highest_NQR_line_MHz": 3.23}, "Cl3": {"Vzz_1e21_V_per_m2": 3.05, "asymmetry": 0.23, "Vzz_axis": "at 39° to its shortest bond (to Na)", "isotope": "35Cl", "quadrupole_coupling_size_MHz": 6.03, "highest_NQR_line_MHz": 3.04}}}, "ground_state": {"method": "r²SCAN+U", "program": "dft", "energy_above_hull_meV_per_atom": 71, "magnetic_order": "ferromagnetic", "kind_of_order_is_decided_in_this_method": false}, "notes_on_the_results": {"notes": ["In 10²¹ V/m², Vzz comes out as −20.7 (asymmetry 0.96) at Np. That isn't given as a value, since the f shell may be partly filled, and this calculation can't be relied on for which of its orbitals are filled.", "By Löwdin's projections, Cl1's p orbital along the axis of Vzz holds 1.74 electrons, and the two across it 1.86 each on average; Cl2's p orbital along the axis of Vzz holds 1.81 electrons, and the two across it 1.90 each on average; Cl3's p orbital along the axis of Vzz holds 1.81 electrons, and the two across it 1.90 each on average. These counts move charge from anions to cations, so they compare only between sites with like neighbours, and to about 0.03 electron. In our tests an imbalance of under 0.2 electron followed the gradient poorly.", "Where the asymmetry is near 1, Vzz's sign and axis say little.", "The remaining notes are on the crystal's structure and ground state.", "The magnetic order is undecided, since the lowest states are too close to rank with confidence.", "The electrons with a U may settle in several states, and this is the lowest that a search found in this cell."]}, "run_times": {"this_property": ["r²SCAN+U single point with electric field gradients (16 atoms, 96 k-points, spin-polarised): 95 s on 16 vCPUs (Intel Xeon).", "r²SCAN+U single point (16 atoms, 96 k-points, spin-polarised): 2.1 min on 16 vCPUs (Intel Xeon).", "Together these used 58 vCPU-minutes."]}}